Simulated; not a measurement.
{"formula": "CePuH4", "space_group": "P4/mmm", "property": "band gap", "method": {"name": "HSE06, without phonons or spin–orbit coupling", "program": "dft", "known_error": "In our tests HSE06 closed several narrow gaps, of up to 0.3 eV, and an optical one of 0.75 eV. A zero can also be false where the real crystal has a lower symmetry."}, "notes": ["The remaining notes are on the crystal's structure and ground state.", "r²SCAN leaves the 4f electron of trivalent Ce at the Fermi level, which can make an insulator a metal. A partly filled 4f shell has several states in r²SCAN, and a calculation can end in one that is up to 0.1 eV per atom above the lowest.", "A partly filled 5f shell has several states in r²SCAN, and a calculation can end in one that is up to 0.1 eV per atom above the lowest, with another gap and another ranking of the magnetic orders. In our tests, r²SCAN's volumes for metals with moments on plutonium ran from 6% too small to 10% too large.", "The ground state's moments on plutonium are the spins alone, without the orbital moments that spin–orbit coupling brings. The real moments on plutonium, and their order, may be quite different, and in many such metals they vanish.", "Spin–orbit coupling, which is left out, splits the 5f bands of plutonium, and DFT can miss strong correlation in them, so the real states at the Fermi level may be quite different.", "r²SCAN can give a metal moments that are too large, or that the real one lacks, and can choose the wrong order."], "caution": "Some of these results are doubtful; see the notes after them.", "values": {"band_gap_eV": 0.0}, "structure": {"cell": {"a": 3.845, "c": 5.435}, "sites": [["Ce", "1a", 0, 0, 0], ["Pu", "1d", 0.5, 0.5, 0.5], ["H", "4i", 0, 0.5, 0.2591]], "relaxed_in": "r²SCAN", "starting_structure": "a calculated one from the Alexandria database"}, "ground_state": {"method": "r²SCAN", "program": "dft", "energy_above_hull_meV_per_atom": 3, "band_gap_eV": 0.0, "magnetic_order": "antiferromagnetic"}, "notes_on_the_results": {"notes": ["HSE06's state is the lower of two that were found with the d or f orbitals filled differently, by 4 meV per atom.", "The remaining notes are on the crystal's structure and ground state.", "In its magnetic order, a distortion strains the crystal by up to 0.8% and shifts atoms by up to 0.03 Å, which is averaged out in the structure that is given.", "The ground state's bands, in r²SCAN, touch or overlap only slightly, and that functional can close a real gap."]}, "run_times": {"this_property": ["HSE06 single point with band energies, 2 runs (12 atoms, 96 k-points, bands at 5 k-points, spin-polarised): 4.1 to 10 min each on 16 vCPUs.", "PBEsol+U single point, 4 runs (12 atoms, 16 k-points, spin-polarised): 10 to 96 s each on 4 vCPUs (AMD EPYC), summing to 3.4 min.", "PBEsol+U search for the lowest filling of the orbitals (12 atoms, 16 k-points, spin-polarised, light settings): 1.7 min on 4 vCPUs (AMD EPYC).", "Together these used 4.1 vCPU-hours."]}}